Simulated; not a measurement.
{"formula": "Ni5PdPt4", "space_group": "P4/mmm", "property": "magnetic moments under pressure", "method": {"name": "r²SCAN, from cells of slightly less and more volume with the shape and atoms relaxed, at 0 K", "program": "dft", "known_error": "In our tests of r²SCAN on three strongly magnetic metals, the net moment's fall with pressure was within 12% of the measured one in two of them, but three times too small in YFe₂, and in 29 crystals whose d ln m/d ln V was 1 or more, another meta-GGA found no magnetic order in half, and typically differed by a factor of two in the rest."}, "notes": ["The values leave out spin–orbit coupling.", "The remaining notes are on the crystal's structure and ground state.", "r²SCAN can give a metal moments that are too large, or that the real one lacks, and can choose the wrong order."], "values": {"log_moment_slope_with_log_volume": 0.97, "hydrostatic_bulk_modulus_GPa": 222}, "structure": {"cell": {"a": 2.709, "c": 17.818}, "sites": [["Ni", "1a", 0, 0, 0], ["Ni", "2g", 0, 0, 0.2005], ["Ni", "2g", 0, 0, 0.4001], ["Pd", "1d", 0.5, 0.5, 0.5], ["Pt", "2h", 0.5, 0.5, 0.1002], ["Pt", "2h", 0.5, 0.5, 0.301]], "relaxed_in": "r²SCAN", "starting_structure": "a calculated one from the Alexandria database"}, "ground_state": {"method": "r²SCAN", "program": "dft", "energy_above_hull_meV_per_atom": 13, "magnetic_order": "ferromagnetic"}, "notes_on_the_results": {"notes": ["With 2% less and more volume (steps of 0.02 in ln V), and the shape and atoms relaxed, in the same magnetic order, the pressure changes by +4.68 and −4.21 GPa, which is a bulk modulus of 222 GPa. Each 1% of volume changes a by 0.29% and c by 0.41%.", "The integral of the spin density's size, which is 0.73 μB per atom, changes by −1.94% when squeezed and by +1.92% when stretched, so d ln m/d ln V is 0.97. The net moment changes by −0.114 and +0.116 μB per formula unit."]}, "run_times": {"this_property": ["r²SCAN relaxation in a fixed cell, 5 runs (10 atoms, 676 k-points, spin-polarised): from 32 s (1 step) to 53 s (3 steps) on 16 vCPUs (Intel Xeon), summing to 3.6 min."]}}